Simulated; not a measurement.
{"formula": "CoNi2Cu2", "space_group": "P-3m1", "property": "magnetic moments under pressure", "method": {"name": "r²SCAN, from cells of slightly less and more volume with the shape and atoms relaxed, at 0 K", "program": "dft", "known_error": "In our tests of r²SCAN on three strongly magnetic metals, the net moment's fall with pressure was within 12% of the measured one in two of them, but three times too small in YFe₂, and in 29 crystals whose d ln m/d ln V was 1 or more, another meta-GGA found no magnetic order in half, and typically differed by a factor of two in the rest."}, "notes": ["The remaining notes are on the crystal's structure and ground state.", "r²SCAN puts the magnetic metals Cr, Fe and Co too low in energy beside many of their compounds, so one that has been made can seem unstable, most of all where that element is among its competing phases.", "r²SCAN can give a metal moments that are too large, or that the real one lacks, and can choose the wrong order."], "caution": "The crystal's structure or ground state is in some doubt; see the notes after the results.", "structure": {"cell": {"a": 2.478, "c": 10.25}, "sites": [["Co", "1a", 0, 0, 0], ["Ni", "2d", "1/3", "2/3", 0.1949], ["Cu", "2d", "1/3", "2/3", 0.6024]], "relaxed_in": "r²SCAN", "starting_structure": "a calculated one from the Alexandria database"}, "values": {"log_moment_slope_with_log_volume": 0.58, "hydrostatic_bulk_modulus_GPa": 195}, "ground_state": {"method": "r²SCAN", "program": "dft", "energy_above_hull_meV_per_atom": 36, "magnetic_order": "ferromagnetic", "kind_of_order_is_decided_in_this_method": false}, "notes_on_the_results": {"notes": ["With 2% less and more volume (steps of 0.02 in ln V), and the shape and atoms relaxed, in the same magnetic order, the pressure changes by +4.09 and −3.71 GPa, which is a bulk modulus of 195 GPa. Each 1% of volume changes a by 0.32% and c by 0.36%.", "The integral of the spin density's size, which is 0.77 μB per atom, changes by −1.21% when squeezed and by +1.12% when stretched, so d ln m/d ln V is 0.58. The net moment changes by −0.032 and +0.028 μB per formula unit.", "The remaining notes are on the crystal's structure and ground state.", "The magnetic order is undecided, since the lowest states are too close to rank with confidence."]}, "run_times": {"this_property": ["r²SCAN relaxation in a fixed cell, 5 runs (5 atoms, 2,000 k-points, spin-polarised): from 12 s (1 step) to 21 s (4 steps) on 16 vCPUs (AMD EPYC), summing to 86 s."]}}